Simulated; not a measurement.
{"series": "Capture at the (+1/0) level of Hf_Ga in β-Ga₂O₃, alone and with a neighbouring defect", "what_changes": "the neighbour", "about": "These values are gathered from the members' own records, and the series may have further members that aren't given here. A pair of members is compared in the methods that have both. The methods disagree on it if two put it in opposite orders, each by more than any stated margin, and it's otherwise too close to tell if one is within that margin. Signs are counted likewise. A percentage is null where the mean size is within the margin. Agreement between methods doesn't show that they're right.", "quantities": [{"quantity": "the level above the valence band, in eV", "methods_and_checks": ["DFT, in supercells of 120 to 224 sites, with the screened hybrid HSE06, r²SCAN with 1/ε∞ of exact exchange (DD-r²SCAN), the middle-range hybrid HISS and plain r²SCAN. Each has its own band edges and its own curves, along the line between the two charges' minima. A small v is a vacancy. HSE06's levels passed their lab check, missing 55 measured ones, mostly in Si, Ge and GaN, by 0.13 eV on average (10% of the gap), while HISS's and r²SCAN's failed it. HSE06's differences within a host missed by 0.14 eV, nearly their own mean size, its only three in oxides were about 0.4 eV too shallow, and no gate oxide or silicon nitride was checked."], "members": [{"member": "Hf_Ga–O_i", "note": "It lies on site 2 of Ga's 2 kinds (6 O at a mean 2.00 Å in the crystal). 0 is never the stable charge. Its own record has further notes.", "HSE06": 2.61, "DD-r²SCAN": 3.19, "HISS": 3.29, "r²SCAN": 1.56}, {"member": "Hf_Ga–Mg_Ga", "note": "It lies on site 2 of Ga's 2 kinds (6 O at a mean 2.00 Å in the crystal) and site 2 of Ga's 2 kinds (6 O at a mean 2.00 Å in the crystal). It's outside the gap in r²SCAN.", "HSE06": 0.49, "DD-r²SCAN": 1.28, "HISS": 1.11, "r²SCAN": -0.08}, {"member": "Ca_Ga–Hf_Ga", "note": "It lies on site 2 of Ga's 2 kinds (6 O at a mean 2.00 Å in the crystal) and site 2 of Ga's 2 kinds (6 O at a mean 2.00 Å in the crystal). It's outside the gap in r²SCAN.", "HSE06": 0.5, "DD-r²SCAN": 1.28, "HISS": 1.11, "r²SCAN": -0.09}, {"member": "Fe_Ga–Hf_Ga", "note": "It lies on site 2 of Ga's 2 kinds (6 O at a mean 2.00 Å in the crystal) and site 2 of Ga's 2 kinds (6 O at a mean 2.00 Å in the crystal).", "HSE06": 3.19, "DD-r²SCAN": 4.0, "HISS": 3.52, "r²SCAN": 2.6}], "agreement": {"margin": 0.03, "all methods": {"on_each_member's_sign": {"agree": 2, "disagree": 2}, "on_each_pair's_order": {"agree": 5, "disagree": 0, "too_close_to_tell": 1}}, "DD-r²SCAN against HSE06": {"on_each_member's_sign": {"agree": 4, "disagree": 0}, "on_each_pair's_order": {"agree": 5, "disagree": 0, "too_close_to_tell": 1}, "mean_difference": 0.74, "mean_absolute_difference_as_percent_of_the_mean_size": 43.6, "mean_absolute_difference_in_changes_between_members_as_percent_of_their_mean_size": 6.9}, "HISS against HSE06": {"on_each_member's_sign": {"agree": 4, "disagree": 0}, "on_each_pair's_order": {"agree": 5, "disagree": 0, "too_close_to_tell": 1}, "mean_difference": 0.56, "mean_absolute_difference_as_percent_of_the_mean_size": 33.0, "mean_absolute_difference_in_changes_between_members_as_percent_of_their_mean_size": 10.4}, "r²SCAN against HSE06": {"on_each_member's_sign": {"agree": 2, "disagree": 2}, "on_each_pair's_order": {"agree": 5, "disagree": 0, "too_close_to_tell": 1}, "mean_difference": -0.7, "mean_absolute_difference_as_percent_of_the_mean_size": 41.2, "mean_absolute_difference_in_changes_between_members_as_percent_of_their_mean_size": 14.1}}}, {"quantity": "the mean of the two charges' relaxation energies, in eV", "methods_and_checks": ["DFT, in supercells of 120 to 224 sites, with the screened hybrid HSE06, r²SCAN with 1/ε∞ of exact exchange (DD-r²SCAN), the middle-range hybrid HISS and plain r²SCAN. Each has its own band edges and its own curves, along the line between the two charges' minima. A small v is a vacancy. These missed their lab check: 20 in HSE06, mostly in GaN, were too large by 0.17 eV on average (53% of their mean), as an offset and not a factor, though changes within a host were good to 28%."], "members": [{"member": "Hf_Ga–O_i", "note": "It lies on site 2 of Ga's 2 kinds (6 O at a mean 2.00 Å in the crystal). 0 is never the stable charge. Its own record has further notes. HSE06's, DD-r²SCAN's, HISS's and r²SCAN's rest on an extended curve.", "HSE06": 3.06, "DD-r²SCAN": 3.43, "HISS": 3.74}, {"member": "Hf_Ga–Mg_Ga", "note": "It lies on site 2 of Ga's 2 kinds (6 O at a mean 2.00 Å in the crystal) and site 2 of Ga's 2 kinds (6 O at a mean 2.00 Å in the crystal). HSE06's and r²SCAN's rest on an extended curve.", "HSE06": 1.13, "DD-r²SCAN": 1.36, "HISS": 1.46, "r²SCAN": 0.39}, {"member": "Ca_Ga–Hf_Ga", "note": "It lies on site 2 of Ga's 2 kinds (6 O at a mean 2.00 Å in the crystal) and site 2 of Ga's 2 kinds (6 O at a mean 2.00 Å in the crystal). HSE06's and r²SCAN's rest on an extended curve.", "HSE06": 1.13, "DD-r²SCAN": 1.34, "HISS": 1.43, "r²SCAN": 0.39}, {"member": "Fe_Ga–Hf_Ga", "note": "It lies on site 2 of Ga's 2 kinds (6 O at a mean 2.00 Å in the crystal) and site 2 of Ga's 2 kinds (6 O at a mean 2.00 Å in the crystal). r²SCAN's rests on an extended curve.", "HSE06": 1.01, "DD-r²SCAN": 1.08, "HISS": 1.1, "r²SCAN": 0.89}]}, {"quantity": "the classical barrier to capturing an electron, in eV, where the level is in the gap and the curves give one under 2.5", "methods_and_checks": ["DFT, in supercells of 120 to 224 sites, with the screened hybrid HSE06, r²SCAN with 1/ε∞ of exact exchange (DD-r²SCAN), the middle-range hybrid HISS and plain r²SCAN. Each has its own band edges and its own curves, along the line between the two charges' minima. A small v is a vacancy. These missed their lab check: half of 16 in HSE06 were 0.12 to 2.3 eV where the measured activation energy is under 0.09, so a high one doesn't show that the real capture is slow."], "members": [{"member": "Hf_Ga–O_i", "note": "It lies on site 2 of Ga's 2 kinds (6 O at a mean 2.00 Å in the crystal). 0 is never the stable charge. Its own record has further notes. DD-r²SCAN's rests on an extended curve."}, {"member": "Hf_Ga–Mg_Ga", "note": "It lies on site 2 of Ga's 2 kinds (6 O at a mean 2.00 Å in the crystal) and site 2 of Ga's 2 kinds (6 O at a mean 2.00 Å in the crystal)."}, {"member": "Ca_Ga–Hf_Ga", "note": "It lies on site 2 of Ga's 2 kinds (6 O at a mean 2.00 Å in the crystal) and site 2 of Ga's 2 kinds (6 O at a mean 2.00 Å in the crystal)."}, {"member": "Fe_Ga–Hf_Ga", "note": "It lies on site 2 of Ga's 2 kinds (6 O at a mean 2.00 Å in the crystal) and site 2 of Ga's 2 kinds (6 O at a mean 2.00 Å in the crystal). r²SCAN's rests on an extended curve.", "HSE06": 0.0, "DD-r²SCAN": 0.06, "r²SCAN": 0.06}]}, {"quantity": "the classical barrier to capturing a hole, in eV, where the level is in the gap and the curves give one under 2.5", "methods_and_checks": ["DFT, in supercells of 120 to 224 sites, with the screened hybrid HSE06, r²SCAN with 1/ε∞ of exact exchange (DD-r²SCAN), the middle-range hybrid HISS and plain r²SCAN. Each has its own band edges and its own curves, along the line between the two charges' minima. A small v is a vacancy. These missed their lab check: half of 16 in HSE06 were 0.12 to 2.3 eV where the measured activation energy is under 0.09, so a high one doesn't show that the real capture is slow."], "members": [{"member": "Hf_Ga–O_i", "note": "It lies on site 2 of Ga's 2 kinds (6 O at a mean 2.00 Å in the crystal). 0 is never the stable charge. Its own record has further notes.", "HSE06": 0.01, "DD-r²SCAN": 0.09, "HISS": 0.04, "r²SCAN": 0.01}, {"member": "Hf_Ga–Mg_Ga", "note": "It lies on site 2 of Ga's 2 kinds (6 O at a mean 2.00 Å in the crystal) and site 2 of Ga's 2 kinds (6 O at a mean 2.00 Å in the crystal). HSE06's and DD-r²SCAN's rest on an extended curve.", "HSE06": 0.07, "DD-r²SCAN": 0.0, "HISS": 0.02}, {"member": "Ca_Ga–Hf_Ga", "note": "It lies on site 2 of Ga's 2 kinds (6 O at a mean 2.00 Å in the crystal) and site 2 of Ga's 2 kinds (6 O at a mean 2.00 Å in the crystal). HSE06's and DD-r²SCAN's rest on an extended curve.", "HSE06": 0.07, "DD-r²SCAN": 0.0, "HISS": 0.01}, {"member": "Fe_Ga–Hf_Ga", "note": "It lies on site 2 of Ga's 2 kinds (6 O at a mean 2.00 Å in the crystal) and site 2 of Ga's 2 kinds (6 O at a mean 2.00 Å in the crystal)."}]}]}